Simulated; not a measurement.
{"formula": "Cs2Cu(SeO4)2·4H2O", "space_group": "P2_1/c", "property": "band gap", "method": {"name": "HSE06, without phonons or spin–orbit coupling", "program": "dft", "known_error": "In our tests on nine magnetic oxides of copper, HSE06's gap was always wider than the measured one, by 1.4 eV on average."}, "notes": ["The least direct gap is taken within one spin.", "Excitations within a partly filled d shell can absorb light far below this gap.", "Coordinates of k are in the reciprocal axes of the conventional cell.", "The remaining notes are on the crystal's structure and ground state.", "r²SCAN can choose the wrong magnetic order, or give one to a crystal that really has none."], "caution": "The crystal's structure or ground state is in some doubt; see the notes after the results.", "structure": {"cell": {"a": 7.483, "b": 7.944, "c": 11.983, "beta": 110.22}, "sites": [["Cs", "4e", 0.2885, 0.1196, 0.7435], ["Cu", "2a", 0, 0, 0], ["H", "4e", 0.1681, 0.1474, 0.4338], ["H", "4e", 0.1845, 0.549, 0.7192], ["H", "4e", 0.2646, 0.6603, 0.6347], ["H", "4e", 0.3204, 0.2315, 0.015], ["Se", "4e", 0.2643, 0.7133, 0.9308], ["O", "4e", 0.1019, 0.633, 0.3971], ["O", "4e", 0.1582, 0.5462, 0.8542], ["O", "4e", 0.184, 0.2412, 0.9705], ["O", "4e", 0.2157, 0.5477, 0.6452], ["O", "4e", 0.3391, 0.6743, 0.0744], ["O", "4e", 0.4372, 0.7257, 0.3858]], "relaxed_in": "r²SCAN", "starting_structure": "a measured one from the Crystallography Open Database"}, "values": {"band_gap_eV": 4.68, "gap_type": "between opposite spins", "valence_top_at": "Γ", "conduction_bottom_at": "Γ", "least_direct_gap_eV": 4.81, "least_direct_gap_at": "zone-boundary point k = (0.5, 0, 0)", "sizes_of_the_largest_moments_within_atomic_spheres_μB": {"Cu": 0.79}}, "ground_state": {"method": "r²SCAN", "program": "dft", "energy_above_hull_meV_per_atom": 0, "band_gap_eV": 1.76, "magnetic_order": "ferromagnetic", "kind_of_order_is_decided_in_this_method": false}, "notes_on_the_results": {"notes": ["The valence top is in the majority spin, and the conduction bottom in the other.", "The remaining notes are on the crystal's structure and ground state.", "The magnetic order is undecided, since the lowest states are too close to rank with confidence. The spins lie 7.2 Å or more apart and hardly couple, so they would be paramagnetic at all but the lowest temperatures."]}, "run_times": {"this_property": ["HSE06 single point with band energies (50 atoms, 12 k-points, bands at 7 k-points, spin-polarised): 57 s on 32 vCPUs (AMD EPYC)."]}}